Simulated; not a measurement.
{"fragment": "Al(CH3CH(CH2)CH3)2", "formula": "AlC8H18", "abbreviations": {"CH3CH(CH2)CH3": "isobutyl, C4H9"}, "face": "IrAl(110)", "about": "Part of a network of reactions for the thermal atomic layer deposition of IrAl on itself. The slab was cut from the crystal at rev-vdW-DF2's lattice (a = 3.006 Å), and is 6.5 Å thick, with its lowest 50% of atoms held and Al and Ir outermost. In rev-vdW-DF2 it had the lowest surface energy, by only 1 to 3%, of 8 endings of 5 low-index faces that aren't polar, each in its smallest cell, at chemical potentials midway between those of the film's equilibria with its two neighbouring solids. In rev-vdW-DF2's tests of this slab with Cl, CO and an adatom, a finer k-mesh than the energies' moved an energy of adsorption by up to 0.04 eV (2.2%), a wider cell (where the site was the same) by 0.02 eV (1.0%), and more held layers by 0.08 eV (4.1%), where the percentages are of those energies' mean size.", "method": "Plane-wave PAW DFT. rev-vdW-DF2 made the structures and vibrations, from starts that learned potentials proposed, and r²SCAN+rVV10, optB88-vdW and RPBE are single points on those structures. optB88-vdW is close kin to rev-vdW-DF2, so their agreement shows little, and RPBE has no dispersion, so it binds large fragments too weakly. A star marks what is adsorbed. Each fragment is alone in its cell on a clean face, where a film that grows is crowded and rough. Energies are electronic, with no zero-point energy unless they say so. The slab is Al32Ir32, with its lowest 32 atoms held, in a cell of 1.02 nm² by 25 Å, with a dipole correction. Its k-mesh is 2×2 shifted for structures and 3×3 for energies, which are extrapolated from a Gaussian smearing of 0.2 eV. Each energy had a search for lower electronic states. rev-vdW-DF2's also tested for a magnet, and the other methods have spin only where it found one. Free molecules and solids were relaxed in rev-vdW-DF2 too, in cells and meshes of their own, and each method has one cutoff for them and the slab. Atoms count as bonded within 1.22 times the sum of their covalent radii plus 0.1 Å, and hollows of different stacking aren't told apart. Wavenumbers are with the slab held still, so by the reduced mass the stretch of a bond to one of its atoms is too low, by up to about half where that atom is much the lighter.", "search": "The learned potential PET-MAD relaxed 112 starts, which were made by docking it at random sites. It then tried 96 changes to the lowest. Another learned potential relaxed 144 more starts. DFT relaxed 5 of the proposed structures.", "known_errors": ["Against 9 binding energies of H, O and small molecules on Ru, Rh and Ir, derived from measurements, the mean absolute error was 0.33 eV (29% of the mean size) in rev-vdW-DF2, 0.49 (43%) in r²SCAN+rVV10, 0.33 (29%) in optB88-vdW and 0.29 (25%) in RPBE. In rev-vdW-DF2, all of them were too strong. RPBE's error is mostly that of NH₃ and two alkanes, which it binds too weakly or not at all. In rev-vdW-DF2, 7 differences between them of over 0.2 eV (0.61 on average) were 25% off, and 100% had the right sign. So rev-vdW-DF2 missed our pass mark (0.2 eV and 25%, with differences under 50% off and 85% right in sign). Trends between faces are barely tested. No measured case had a halogen, a precursor or a large ligand, or was on Mo or a compound.", "In all 26 whole reactions that were checked against tabulated enthalpies (of metal halides, carbonyls and RuO₄), all four methods put the way from the gaseous precursor to the film too far uphill, by a mean 1.6 to 1.9 eV a molecule (47% to 57% of the mean size). Their spread doesn't show this error, and how it's shared among the steps is unknown.", "A random 75 early fragments were searched again, about three times as hard and from another seed. In rev-vdW-DF2 that found a state over 0.1 eV lower (3% of a mean formation energy) in 6 of them, by at most 0.8 eV. The larger ones among them had had about 50 to 65 starts on PET-MAD, where later ones have 112."], "first_starts_that_became_something_else_on_PET-MAD": {"Al(CH3CH(CH2)CH3)* + CH3CH(CH2)CH3*": 1}, "formation_energy_eV": {"reaction": "Al(solid) + 8 CH4(g) → Al(CH3CH(CH2)CH3)2* + 7 H2(g)", "rev-vdW-DF2": 2.89, "r²SCAN+rVV10": 3.25, "optB88-vdW": 2.66, "RPBE": 5.64, "range": "2.98 eV, 83% of their mean size (0.59 eV without RPBE)", "signs": "agree"}, "in_rev-vdW-DF2": {"bonded": "Al to 1 Ir", "bonds_to_the_slab_Å": {"Al1–Ir(s)": [2.45]}, "own_bonds_Å": {"Al1–C2": 2.0, "C2–C5": 1.52, "C5–H6": 1.16, "C5–C7": 1.52, "C5–C11": 1.53, "Al1–C15": 2.0, "C15–C18": 1.52, "C18–H19": 1.16, "C18–C20": 1.53, "C18–C24": 1.52}, "bader_charge_e": 0.66, "bader_charges_e": {"Al1": 2.08, "C2": -0.65, "C5": 0.06, "C7": 0.02, "C11": 0.02, "C15": -0.65, "C18": 0.06, "C20": 0.01, "C24": 0.02}, "work_function_eV": {"clean": 5.22, "with_it": 4.47}, "d_band_centre_of_the_bonded_atoms_when_clean_eV": -1.69, "largest_move_of_a_slab_atom_Å": 0.1, "wavenumbers_cm-1": "46 49 51 61 65 98 109 127 130 160 187 208 232 246 249 276 279 337 346 378 379 436 442 550 607 621 653 805 807 880 881 932 933 942 944 977 994 1024 1032 1106 1107 1141 1145 1152 1153 1219 1220 1243 1244 1339 1340 1357 1358 1379 1382 1417 1419 1423 1427 1438 1441 1442 1444 2186 2208 2870 2872 2907 2910 2914 2915 2925 2928 2969 2973 2977 2979 2979 2981 2982 2985", "poses_and_their_eV_above_it_on_the_structures_mesh": [["Al to 1 Ir", 0.0], ["Al to 2 Al and 2 Ir", 0.11], ["Al to 1 Al and 2 Ir", 0.12], ["Al to 2 Al and 2 Ir", 0.14]], "structure_Å": "Al1 0.00 0.00 2.30; C2 -0.42 -1.64 3.37; H3 0.49 -2.28 3.29; H4 -0.48 -1.34 4.44; C5 -1.66 -2.44 3.01; H6 -1.70 -2.49 1.85; C7 -2.94 -1.75 3.44; H8 -3.02 -0.72 3.04; H9 -3.84 -2.30 3.11; H10 -2.98 -1.68 4.54; C11 -1.61 -3.90 3.46; H12 -2.48 -4.46 3.08; H13 -0.69 -4.40 3.11; H14 -1.62 -3.95 4.56; C15 0.40 1.63 3.39; H16 -0.54 2.22 3.36; H17 0.52 1.31 4.45; C18 1.58 2.51 3.01; H19 1.62 2.54 1.84; C20 1.43 3.97 3.44; H21 0.48 4.39 3.07; H22 1.43 4.04 4.54; H23 2.25 4.59 3.05; C24 2.91 1.92 3.45; H25 2.96 1.89 4.55; H26 3.76 2.53 3.10; H27 3.05 0.89 3.08; Ir(s) -0.02 0.01 -0.14"}, "run_times": ["a search for a fragment's poses with the learned potential PET-MAD (91 atoms): 891 s on 16 vCPUs (AMD EPYC).", "relaxations with a learned potential, and not DFT (91 atoms): 41 s on one shared H100.", "rev-vdW-DF2 relaxation of a slab, 6 runs (64 to 91 atoms): 18 to 523 s each on 16 vCPUs (AMD EPYC, Intel Xeon).", "rev-vdW-DF2 single point on a slab, with a search for lower electronic states, 3 runs (64 to 91 atoms): 13 to 581 s each on 16 vCPUs (AMD EPYC, Intel Xeon).", "r²SCAN+rVV10 single point on a slab, with a search for lower electronic states, 2 runs (64 to 91 atoms): 79 to 117 s each on 16 vCPUs (AMD EPYC).", "optB88-vdW single point on a slab, with a search for lower electronic states, 2 runs (64 to 91 atoms): 30 to 34 s each on 16 vCPUs (AMD EPYC).", "RPBE single point on a slab, with a search for lower electronic states, 2 runs (64 to 91 atoms): 19 to 33 s each on 16 vCPUs (AMD EPYC).", "rev-vdW-DF2 force constants of an adsorbate by finite differences in the DFT code, 5 runs (91 atoms): 320 to 1,353 s each on 16 vCPUs (AMD EPYC, Intel Xeon)."]}